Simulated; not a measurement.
{"formula": "NaLaP4O12", "space_group": "P2_1/c", "property": "orbital make-up of the electronic states", "method": {"name": "r²SCAN, with Löwdin's projections of the states", "program": "our DFT code", "known_error": "In our tests on 61 crystals, our DFT code and VASP agreed within 0.05 eV on a centre and 1 point on a share nine times in ten, but another choice of orbitals often changes a share by 10 to 60% of itself, and typically moves a centre by 0.1 eV, or by 0.3 for an early metal's d and 0.7 for a metal's p."}, "notes": ["Our DFT code projects the states on free atoms' orbitals, made orthogonal by Löwdin's method, and our own script averages over energy, so counts and shares are approximate.", "A shell's centre is the mean energy of the middle 80% of its filled states, over all its element's atoms, and its marks are the means around their 10% and 90% points. Its count includes its share of the bonds, so a formally empty shell has one too.", "What a shell has below the lowest energy that is counted, as in the 2s bands of N, O and F, is left out, so its count can be short.", "Energies are from the valence-band top, and states are counted down to −12 eV. A shell may have gaps between its marks, so its centre is a mean and needn't be a level. Weight in a distant band can pull a mark far out, and the centre too.", "The shares of the highest filled and the lowest empty state are means over any states that are degenerate with them. Those within 0.3 eV can differ, since a flatter band nearby can outweigh that state.", "The rest of the states lies in shells that aren't named, such as most elements' outer s, or in no orbital, as between the atoms. Most metals' empty p shells aren't projected on, so their neighbours' counts and shares take in part of that weight.", "The d shell of La is wide enough to take in part of the neighbours' states, so its weight in the filled states can be too high.", "The f shell of La is empty in the free atom, so its count is mixed in from other states, and its weight in the filled states depends much on the projection.", "r²SCAN puts the empty f levels of La too low, so their share of the lowest empty states can be too high.", "The remaining notes are on the crystal's structure and ground state.", "The gap in r²SCAN is typically 20 to 30% too narrow, by our tests."], "values": {"filled_shells": {"La 5d": {"electrons_per_atom": 1.0, "centre_eV": -3.26, "lower_mark_eV": -5.5, "upper_mark_eV": -0.7}, "La 4f": {"electrons_per_atom": 0.2, "centre_eV": -1.96, "lower_mark_eV": -5.0, "upper_mark_eV": -0.4}, "P 3p": {"electrons_per_atom": 1.1, "centre_eV": -5.4, "lower_mark_eV": -9.8, "upper_mark_eV": -1.8}, "O 2p": {"electrons_per_atom": 5.0, "centre_eV": -2.52, "lower_mark_eV": -6.7, "upper_mark_eV": -0.4}}, "shares_within_0.3_eV_of_the_valence_band_top_percent": {"O 2p": 97, "P 3p": 1, "the rest": 2}, "shares_within_0.3_eV_of_the_conduction_band_bottom_percent": {"La 4f": 97, "La 5d": 1, "O 2p": 1, "the rest": 1}, "shares_of_the_highest_filled_state_percent": {"O 2p": 97, "P 3p": 1, "the rest": 2}, "shares_of_the_lowest_empty_state_percent": {"La 4f": 98, "P 3p": 1, "the rest": 1}}, "structure": {"cell": {"a": 7.26, "b": 13.192, "c": 12.39, "beta": 125.45}, "sites": [["Na", "4e", 0.0664, 0.22, 0.0666], ["La", "4e", 0.4613, 0.2164, 0.9758], ["P", "4e", 0.005, 0.5988, 0.258], ["P", "4e", 0.1205, 0.6146, 0.735], ["P", "4e", 0.3355, 0.628, 0.1931], ["P", "4e", 0.4207, 0.0884, 0.6945], ["O", "4e", 0.0782, 0.5146, 0.7887], ["O", "4e", 0.082, 0.1437, 0.8985], ["O", "4e", 0.0953, 0.6216, 0.1703], ["O", "4e", 0.187, 0.6047, 0.4032], ["O", "4e", 0.1981, 0.164, 0.2914], ["O", "4e", 0.2133, 0.6901, 0.8436], ["O", "4e", 0.3095, 0.5795, 0.7149], ["O", "4e", 0.3107, 0.7102, 0.1029], ["O", "4e", 0.3372, 0.1599, 0.582], ["O", "4e", 0.3451, 0.523, 0.1316], ["O", "4e", 0.3514, 0.1075, 0.7848], ["O", "4e", 0.4792, 0.1333, 0.1629]], "relaxed_in": "r²SCAN", "starting_structure": "a calculated one from the Materials Project"}, "ground_state": {"method": "r²SCAN", "program": "our DFT code", "energy_above_hull_meV_per_atom": 0, "magnetic_order": "none"}, "run_times": {"this_property": ["Our DFT code, r²SCAN single point with density of states (72 atoms, 36 k-points, 240-point k-mesh for the density of states): 6.8 min on 16 vCPUs (AMD EPYC)."]}}